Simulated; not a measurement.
{"formula": "Cu2CoSiS4", "space_group": "Pmn2_1", "property": "spontaneous polarisation and its reversal", "method": {"name": "r²SCAN, by the Berry phase along a path from a relaxed non-polar structure, at 0 K", "program": "The DFT code, with our own scripts for that structure, the path, the branch and the barrier", "known_error": "No measurement tests this route's polarisation, but those of 22 ferroelectric phases were typically 28% from the measured ones in our tests."}, "notes": ["The polarisation by this route is the change from the reference, a non-polar structure halfway to the reversed crystal, on the one branch that the Berry phase follows over 11 points of a path from there to the crystal, which are interpolated and not relaxed. It is the charge that this route carries, and one that moves other atoms, or turns whole molecules, can give another size or the opposite sign.", "The reference was relaxed with its symmetry held, and is given with its own axes, origin and order of sites.", "The shifts of the crystal's sites run from the reference to the crystal, and are measured from the mean of the S atoms.", "The reference is the top of the path. Another route could be easier.", "The ideal field comes from the path's steepest slope of the energy against the polarisation, with the whole crystal turning over at once. Real crystals switch at far lower fields, by moving the walls between domains, if they don't break down first.", "Of six far references that were found, DFT was given only the two that a learned potential, PET-OMat, chose after relaxing each itself. No value here is the potential's.", "References were sought only in the cell of the crystal's magnetic order. An antipolar order that needs a larger cell wasn't tried, and could lie far lower, even below the crystal.", "Beside a near reference, a far one is taken for the top of the polar well only where a firm path with a low barrier leads to it.", "The remaining notes are on the crystal's structure and ground state.", "r²SCAN can choose the wrong magnetic order, or give one to a crystal that really has none."], "caution": "Some of these results are doubtful; see the notes after them.", "values": {"spontaneous_polarisation_μC_per_cm2": null, "switching_barrier_upper_bound_meV_per_atom": 264, "polar_well_depth_upper_bound_meV_per_atom": 264, "ideal_switching_field_upper_bound_MV_per_cm": 72.3, "polarisation_by_this_route_μC_per_cm2": 68.8, "its_components_along_the_axes_μC_per_cm2": {"c": 68.8}, "quanta_between_branches_μC_per_cm2": {"c": 34.6}, "shifts_along_the_polarisation_Å": {"Cu": 0.83, "Co": 0.75, "Si": 0.76, "S1": 0.01, "S2": -0.13, "S3": 0.06}, "reference_band_gap_eV": 0.46, "reference_energy_above_the_crystal_meV_per_atom": 264, "reference_structure": {"space_group": "P2/c", "cell": {"a": 5.613, "b": 6.589, "c": 9.354, "beta": 125.56}, "sites": [["Cu", "4g", 0.1535, 0.1728, 0.0089], ["Co", "2e", 0, 0.3401, 0.25], ["Si", "2f", 0.5, 0.6703, 0.25], ["S", "2e", 0, 0.6746, 0.25], ["S", "2f", 0.5, 0.3502, 0.25], ["S", "4g", 0.2844, 0.1618, 0.5127]]}}, "structure": {"cell": {"a": 7.284, "b": 6.354, "c": 6.088}, "sites": [["Cu", "4b", 0.2479, 0.1743, 0], ["Co", "2a", 0, 0.3458, 0.4861], ["Si", "2a", 0, 0.67, 0.9883], ["S", "2a", 0, 0.3551, 0.8653], ["S", "2a", 0, 0.6745, 0.342], ["S", "4b", 0.2404, 0.8338, 0.8722]], "relaxed_in": "r²SCAN", "starting_structure": "a calculated one from the Open Quantum Materials Database"}, "ground_state": {"method": "r²SCAN", "program": "dft", "energy_above_hull_meV_per_atom": 0, "magnetic_order": "antiferromagnetic"}, "notes_on_the_results": {"notes": ["The polarisation is given as this route's and not as the crystal's, since the route breaks covalent bonds of S and Si, and so doesn't show that a field could reverse the crystal.", "The path has a gap at every point that was calculated.", "The search went on to far references, which take a large shear, or a shift of over 1.2 Å for some atom or 0.56 Å as a root mean square. Their paths' values are printed only for comparison, since a real crystal may well not switch by so long a route.", "A far one, in space group P2/c, lies 233 meV per atom above the crystal. Its unrelaxed path's barrier is 374 meV per atom, and it carries 34.2 μC/cm².", "A far one, in space group P2/c, lies 253 meV per atom above the crystal. It gives no polarisation, since it came out with no gap, or one under 0.15 eV, which in a magnet may be a failing of the calculation.", "The remaining notes are on the crystal's structure and ground state.", "Without a U, the gap in r²SCAN of a compound with moments on an open d shell can be several times too narrow."]}, "run_times": {"this_property": ["r²SCAN relaxation, 6 runs (32 atoms, spin-polarised): from 23 s (36 k-points, 4 steps) to 3.6 min (32 k-points, 14 steps) on 16 vCPUs, summing to 11 min.", "r²SCAN single point, 3 runs (32 atoms, spin-polarised): from 16 s (75 k-points) to 67 s (168 k-points) on 16 vCPUs, summing to 2.4 min.", "r²SCAN single point with band energies, 5 runs (32 atoms, spin-polarised): from 50 s (80 k-points, bands at 64 k-points) to 94 s (75 k-points, bands at 27 k-points) on 16 vCPUs, summing to 6.2 min.", "r²SCAN single point with Berry-phase polarisation, 23 runs (32 atoms, 3×3×3 k-mesh, spin-polarised): 11 to 91 s each on 16 vCPUs, summing to 10 min.", "The learned potential PET-OMat, screening of polarisation-switching paths (32 atoms, 6 paths): 62 s on 4 vCPUs (AMD EPYC).", "Together these used 8.1 vCPU-hours."]}}